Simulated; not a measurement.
{"formula": "Sr2MnRh2", "space_group": "Immm", "property": "electric field gradients and quadrupole couplings", "method": {"name": "r²SCAN", "program": "dft", "known_error": "In our tests on 74 crystals, none a known magnet or with a U, 83 quadrupole couplings lay typically 10% from the measured ones, but small ones can be far off, and in four salts with nearly degenerate d orbitals Fe's Mössbauer splittings were mostly 1.6 to 3 times too large."}, "notes": ["The gradients are for atoms at rest. Vzz is the tensor's principal value of largest size. A coupling is the size of eQVzz/h, for the isotope's tabulated quadrupole moment Q (Stone, IAEA, INDC(NDS)-0833, 2021).", "The gradients are those of the magnetic state, whose order, uneven filling of the orbitals or slight distortion can give a site a gradient or an asymmetry that the structure's symmetry forbids. Where it makes a site's atoms differ, the largest is given. An NQR line leaves out the hyperfine field of that order, which would split it.", "The remaining notes are on the crystal's structure and ground state.", "r²SCAN can give a metal moments that are too large, or that the real one lacks, and can choose the wrong order."], "caution": "Some of these results are doubtful; see the notes after them.", "values": {"sites": {"Sr": {"Vzz_1e21_V_per_m2": -6.4, "asymmetry": 0.51, "isotope": "87Sr", "quadrupole_coupling_size_MHz": 47.2, "highest_NQR_line_MHz": 7.7}, "Mn": {"Vzz_1e21_V_per_m2": 8.29, "asymmetry": 0.62, "Vzz_axis": "along c", "isotope": "55Mn", "quadrupole_coupling_size_MHz": 66.2, "highest_NQR_line_MHz": 18.7}, "Rh": {"Vzz_1e21_V_per_m2": -8.97, "asymmetry": 0.22}}}, "structure": {"cell": {"a": 4.163, "b": 5.882, "c": 9.441}, "sites": [["Sr", "4i", 0, 0, 0.3026], ["Mn", "2b", 0, 0.5, 0.5], ["Rh", "4g", 0, 0.2534, 0]], "relaxed_in": "r²SCAN", "starting_structure": "a calculated one from the Alexandria database"}, "ground_state": {"method": "r²SCAN", "program": "dft", "energy_above_hull_meV_per_atom": 12, "magnetic_order": "antiferromagnetic"}, "notes_on_the_results": {"notes": ["By Löwdin's projections, Mn's d orbitals hold 5.41 electrons, and dxy + dx²−y² − (dxz + dyz)/2 − dz² is +0.16, with z along the axis of Vzz. These counts move charge from anions to cations, so they compare only between sites with like neighbours, and to about 0.03 electron. A positive imbalance makes Vzz more positive, but uneven p orbitals, which aren't counted, often outweigh it.", "At Sr and Rh, a coarser mesh of k-points may change the gradient by up to a quarter, or by 0.04 × 10²¹ V/m² where it is small."]}, "run_times": {"this_property": ["r²SCAN single point with electric field gradients, 2 runs (10 atoms, spin-polarised): 2.0 min (896 k-points) and 3.8 min (1,800 k-points) on 16 vCPUs (AMD EPYC).", "r²SCAN single point (10 atoms, 384 k-points, spin-polarised): 61 s on 16 vCPUs (AMD EPYC).", "Together these used 1.8 vCPU-hours."]}}